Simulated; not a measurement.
{"formula": "SrCeTcN4", "space_group": "P2_1/m", "property": "band gap", "method": {"name": "HSE06, without phonons or spin–orbit coupling", "program": "dft", "known_error": "We have no test on such magnets, and in our tests on 44 magnetic insulators of 3d metals HSE06 missed the measured gap by 0.7 eV on average."}, "notes": ["HSE06's band edges were sought on its k-mesh, at points where the ground state's bands lie at or near their edges, and where its own levels pointed to a narrower gap. So a place that symmetry doesn't fix is usually taken from those bands, and is only rough.", "Coordinates of k are in the reciprocal axes of the conventional cell.", "The remaining notes are on the crystal's structure and ground state.", "r²SCAN leaves the 4f electron of trivalent Ce at the Fermi level, which can make an insulator a metal. A partly filled 4f shell has several states in r²SCAN, and a calculation can end in one that is up to 0.1 eV per atom above the lowest.", "r²SCAN can choose the wrong magnetic order, or give one to a crystal that really has none."], "caution": "The crystal's structure or ground state is in some doubt; see the notes after the results.", "values": {"band_gap_eV": 1.77, "gap_type": "indirect", "valence_top_at": "zone-boundary point k = (0.5, 0.5, −0.5)", "conduction_bottom_at": "Γ", "least_direct_gap_eV": 1.89, "least_direct_gap_at": "near k = (0.15, 0, −0.02)", "sizes_of_the_largest_moments_within_atomic_spheres_μB": {"Ce": 0.92}}, "structure": {"cell": {"a": 6.051, "b": 5.773, "c": 7.078, "beta": 106.69}, "sites": [["Sr", "2e", 0.2148, 0.25, 0.4259], ["Ce", "2e", 0.2864, 0.25, 0.9452], ["Tc", "2e", 0.7462, 0.25, 0.8145], ["N", "2e", 0.9264, 0.25, 0.0619], ["N", "2e", 0.936, 0.25, 0.6582], ["N", "4f", 0.4486, 0.5049, 0.2222]], "relaxed_in": "r²SCAN", "starting_structure": "a calculated one from the Alexandria database"}, "ground_state": {"method": "r²SCAN", "program": "dft", "energy_above_hull_meV_per_atom": 37, "band_gap_eV": 0.15, "magnetic_order": "antiferromagnetic", "kind_of_order_is_decided_in_this_method": false}, "notes_on_the_results": {"notes": ["The remaining notes are on the crystal's structure and ground state.", "The magnetic order is undecided, since the states that were compared may fill their orbitals differently."]}, "run_times": {"this_property": ["HSE06 single point with band energies, 3 runs (14 atoms, 30 k-points, spin-polarised): from 5.7 min (bands at 6 k-points) to 18 min (bands at 5 k-points) on 16 vCPUs (Intel Xeon), summing to 32 min."]}}